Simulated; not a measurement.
{"formula": "Y4Ni3In16", "space_group": "P4/mmm", "property": "relaxed structure and formation energy", "method": {"name": "r²SCAN", "program": "dft", "known_error": "On alloys and other crystals with few anions or none in our tests, it missed measured formation enthalpies by 0.05 eV per atom and volumes by 1.5% on average. Its competing phases and elements may have used any of our builds. Put on one zero, their energies agreed within 0.13 meV per atom in nine of ten, but about one magnetic run in fifty ended in another state."}, "notes": ["A learned potential took the relaxation's first steps, and DFT finished it. No distortion of lower symmetry was looked for, except any that an order of spins or orbitals brings, so the crystal may be unstable against one.", "The hull is built from a list of measured and predicted phases of these elements, in the same method. Most of those were relaxed by a learned potential and then loosely by DFT, which in a few left the potential's cell as it was.", "In our tests the cohesive energies of 22 transition metals missed by 0.4 eV per atom on average, and a compound carries its elements' errors in proportion.", "The states at the Fermi level are averaged over about 0.1 eV.", "A label such as Ni1 counts that element's sites, in the structure's order.", "The formation energy is relative to hcp Y (ferromagnetic in r²SCAN, unlike the real metal; the moments lower that metal by about 40 meV per Y atom), ferromagnetic fcc Ni and tetragonal In.", "Our list of phases has no other structure of this formula, so none was compared."], "values": {"formation_energy_eV_per_atom": -0.406, "energy_above_hull_meV_per_atom": 29, "cohesive_energy_eV_per_atom": 3.4, "band_gap_eV": 0.0, "states_at_fermi_level_per_eV_per_atom": 0.36, "unenhanced_sommerfeld_coefficient_mJ_per_K2_per_mol_of_atoms": 0.84, "density_g_per_cm3": 7.6, "volume_Å3_per_atom": 22.5, "magnetic_order": "none", "dimensions_of_bonding": 3, "is_polar": false, "nearest_neighbours_Å": {"Ni–In": 2.53, "In–In": 2.88, "Y–In": 3.23}, "neighbours": {"Y": "12 In (4 at 3.23, 2 at 3.28 and 6 at 3.29 Å)", "Ni1": "6 In (4 at 2.53 and 2 at 2.57 Å) [octahedron]", "Ni2": "8 In at 2.73 Å [cube]", "In1 and In3": "1 Ni at 2.53 to 2.57 Å, 4 In at 2.99 to 3.17 Å and 4 Y at 3.29 Å", "In2": "8 In (4 at 3.17 and 4 at 3.18 Å) and 4 Y at 3.28 Å [cuboctahedron]", "In4": "2 Ni at 2.73 Å, 7 In at 2.88 to 3.32 Å and 2 Y at 3.23 Å"}, "shortest_distances_of_other_pairs_Å": {"Y–Ni": 3.69}, "lowest_mixture_of_other_formulas": [{"formula": "YIn3", "space_group": "Pm-3m", "share_of_atoms": 0.667, "formation_energy_eV_per_atom": -0.528, "structure_is_from": "the Materials Project"}, {"formula": "Ni2In3", "space_group": "P-3m1", "share_of_atoms": 0.254, "formation_energy_eV_per_atom": -0.223, "structure_is_from": "the Materials Project"}, {"formula": "YNi4In6", "space_group": "I-42m", "share_of_atoms": 0.08, "formation_energy_eV_per_atom": -0.34, "structure_is_from": "Alexandria"}], "energy_above_that_mixture_meV_per_atom": 29}, "structure": {"cell": {"a": 6.561, "c": 12.021}, "sites": [["Y", "4i", 0, 0.5, 0.1932], ["Ni", "1a", 0, 0, 0], ["Ni", "2e", 0, 0.5, 0.5], ["In", "2g", 0, 0, 0.2134], ["In", "2h", 0.5, 0.5, 0.1968], ["In", "4j", 0.2724, 0.2724, 0], ["In", "8r", 0.2528, 0.2528, 0.3804]], "relaxed_in": "r²SCAN", "before_relaxation": {"source": "a guess, made by putting other elements into a known structure and scaling its cell", "space_group": "P4/mmm", "cell": {"a": 6.562, "c": 12.09}, "sites": [["Y", "4i", 0, 0.5, 0.1954], ["Ni", "1a", 0, 0, 0], ["Ni", "2e", 0, 0.5, 0.5], ["In", "2g", 0, 0, 0.2143], ["In", "2h", 0.5, 0.5, 0.1965], ["In", "4j", 0.273, 0.273, 0], ["In", "8r", 0.2527, 0.2527, 0.3828]]}}, "notes_on_the_results": {"notes": ["No lower state came from starting with parallel or opposed spins."]}, "run_times": {"relaxation_and_ground_state": ["The learned potential PET-OMat, first guess at the structure, which DFT may not use (23 atoms): 9 s on 4 vCPUs (AMD EPYC).", "r²SCAN single point, 2 runs (23 atoms): 24 s (64 k-points, light settings) and 30 s (16 k-points, spin-polarised) on 4 vCPUs (Intel Xeon).", "r²SCAN single point, 9 runs: from 7 s (23 atoms, 64 k-points, spin-polarised, light settings) to 79 s (46 atoms, 32 k-points, spin-polarised, light settings) on 16 vCPUs, summing to 4.3 min.", "r²SCAN relaxation, 2 runs (23 atoms): 30 s (72 k-points, 5 steps) and 37 s (192 k-points, 4 steps) on 16 vCPUs (Intel Xeon).", "r²SCAN single point with band energies (23 atoms, 100 k-points, bands at 66 k-points): 15 s on 16 vCPUs (AMD EPYC).", "Together these used 95 vCPU-minutes."]}}